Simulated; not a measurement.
{"formula": "TiCuGaSi", "space_group": "P4/nmm", "property": "plasma frequency and Fermi velocity", "method": {"name": "r²SCAN", "program": "The DFT code and BoltzTraP2 26.3.1", "known_error": "In our tests on 28 metals, its plasma frequencies missed the measured ones by 13% in the median and were mostly too high, most of all in the magnets Fe and FeSn, at 1.7 and 2.6 times the measured."}, "notes": ["BoltzTraP2 interpolated the bands from 1092 irreducible k-points. The sums over the Fermi surface are at 300 K, without spin–orbit coupling. The plasma frequency is Drude's, unscreened. All electrons are taken to have one mean free path λ, which isn't calculated. Correlations that make electrons heavier are left out."], "values": {"plasma_frequency_eV": 4.7, "rms_fermi_velocity_1e5_m_per_s": 4.78, "resistivity_times_mean_free_path_1e-16_ohm_m2": 11.3, "lowest_plasma_frequency_eV": 4.03, "highest_plasma_frequency_eV": 5.0, "resistivity_times_mean_free_path_along_best_axis_1e-16_ohm_m2": 10.3, "resistivity_times_mean_free_path_along_worst_axis_1e-16_ohm_m2": 13.7}, "structure": {"origin_choice": 2, "cell": {"a": 3.653, "c": 8.491}, "sites": [["Ti", "2c", 0.25, 0.25, 0.2479], ["Cu", "2a", 0.75, 0.25, 0], ["Ga", "2b", 0.75, 0.25, 0.5], ["Si", "2c", 0.25, 0.25, 0.8077]], "relaxed_in": "r²SCAN", "starting_structure": "a calculated one from the Alexandria database"}, "ground_state": {"method": "r²SCAN", "program": "dft", "energy_above_hull_meV_per_atom": 80, "magnetic_order": "none"}, "notes_on_the_results": {"notes": ["The plasma frequency is 5.00 eV in the ab plane and 4.03 along c, with a root mean square of 4.70. On their own k-mesh, these sums have 0.52 states per eV and atom at the Fermi level.", "The resistivity times λ is 10.3 × 10⁻¹⁶ Ω m² in the ab plane and 13.7 along c, with a harmonic mean of 11.3."]}, "run_times": {"this_property": ["r²SCAN single point with band energies, 2 runs (8 atoms, 384 k-points): 11 s (bands at 75 k-points) and 30 s (bands at 180 k-points) on 4 vCPUs (Intel Xeon).", "r²SCAN single point with band energies, 5 runs (8 atoms, 384 k-points): from 7 s (bands at 440 k-points) to 23 s (bands at 1,092 k-points) on 16 vCPUs (Intel Xeon), summing to 59 s.", "BoltzTraP2, band interpolation and Boltzmann transport, 4 runs (8 atoms, 4 bands): from 5 s (75 irreducible k-points) to 10 s (1,092 irreducible k-points) on 4 vCPUs (Intel Xeon), summing to 26 s.", "Together these used 20 vCPU-minutes."]}}